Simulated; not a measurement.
{"title": "A matched pair for the selective deposition of HfO₂: HfCl₄, with Hhfac as the inhibitor, on Cu(111) and on SiO₂", "precursor": "HfCl₄ [hafnium tetrachloride]", "inhibitor": "Hhfac [hexafluoroacetylacetone (enol)]", "co-reactant": "H₂O [water]", "series": ["Selective deposition: HfCl₄ [hafnium tetrachloride], after each inhibitor, on two surfaces. The first is bare Cu(111), and the second is amorphous SiO₂ with 4.1 OH per nm²"], "method": "Plane-wave PAW DFT, on periodic slabs. Learned potentials quenched any glass and proposed the poses and paths, and r²SCAN+rVV10 refined the lowest, so it gives the structures, bond lengths and charges. The other functionals' energies are single points on those structures, with hybrids only where the slab has a gap. A lower pose or path may exist, and only a few sorts of first reaction were searched. On a layer those were up to three sorts at what is left of the surface, and one attack on the inhibitor.", "known_errors": "Such calculations failed our test of whether they predict a measured selectivity. A kinetic rule, which we fixed beforehand, turned their energies into a call of growth on one surface, on the other, or with no selectivity. It was right for 22 of 50 published cases (44%), where always saying “no selectivity” is right for 25. Of the 25 selective cases it got 6 and had 3 backwards, and it called 9 of the other 25 selective. Where all the functionals agreed it was right for 19 of 38. On 24 further cases it got 11, as does that same guess. This tests the slabs, the energies and that rule together, and says nothing of any one energy's accuracy. The simpler comparisons of rates that are given here weren't tested themselves, and neither they nor the methods' agreement should be read as a forecast of whether or where a film grows. Each surface is one small, ideal patch, which is taken to stay as it is. A rate is that of the most reactive site that was found, however scarce, so a face with few such sites can seem as reactive as one with many. Steps, grain boundaries, dirt, later reactions, the precursor's decomposition in the gas and the growth of nuclei are left out, so a ratio of first steps' rates isn't a film's selectivity. This method's transition states missed our check against measurements: r²SCAN+rVV10 put 18 of 19, mostly of small molecules on silicon and metals, lower against the gas than experiments do, and was off by 0.38 eV on average (76% of their mean size, or 3.7 decades in a rate at 250 °C), and rev-vdW-DF2 by 0.30 eV (59%). A second check judged r²SCAN+rVV10's mean errors by pass marks that we fixed beforehand. Its measurements are mostly of small molecules, and its desorptions mostly of weakly bound ones, near 200 K. The 55 free-energy barriers to desorption from metals were 22% off, mostly too high, which passes, but is no better than guessing one value for all (rev-vdW-DF2 was 30% off, mostly too low, and misses). Without Au and Ag r²SCAN+rVV10's error is 32%, which would miss. The 31 on bare oxides and graphite were 18% off, which passes (rev-vdW-DF2 was 29% off, and misses). The 20 prefactors of desorption were 1.5 decades off, mostly too high, which only just passes, but is no better than guessing one value for all. The 16 free-energy barriers to a first reaction on metals were 26% off, mostly too low, which misses (rev-vdW-DF2 was 26% off, mostly too low, and misses). The 14 free-energy barriers to a layer's decomposition on metals were 51% off, mostly too high, which misses, and is no better than guessing one value for all (rev-vdW-DF2 was 50% off, and misses). The worst was four times too high, in a perfect layer that left its fragments no free site, and 3 more layers gave no value. The 10 chances that a precursor reacts at a collision were 4.2 decades off, too high in 8, which misses, and is no better than guessing one value for all (rev-vdW-DF2 was 4.0 decades off, too high in 8, and misses). About half of those references are our estimates from the dose that saturates a face, whereas the calculation is for its best site. The 12 chances that H₂ or CH₄ reacts at a collision with a metal were 1.6 decades off, too high in 12, which passes (rev-vdW-DF2 was 1.0 decades off, too high in 10, and passes). The 43 full layers' densities were 27% off, which misses. On metals the outcome was right for 42 of 43 molecules that react on heating, and 18 of 27 that leave whole, which misses. Another 5 of its slowest cases hadn't ended. No rate was checked for a precursor of Mo, Ru or Hf, on a native oxide, or for any precursor on a layer. The SiO₂ slab isn't in its lowest form. The values here count from the slab as it was prepared, unless they say otherwise.", "definitions": "Energies are electronic ones, in eV, with no zero-point term. A binding energy, a top and a reaction energy count from the surface and the molecule apart, and are negative where they lie lower. A reaction's top is its highest saddle, or what stands in for one, and its products may lie higher still. Its barrier is that top above the whole molecule's bound state, as it's given. No barrier was searched between that state and the gas or a path's start, so the desorption barrier is taken as the binding's size. A reaction's values are those of the site where its path was followed, and its product may lie lower at another. A table of the fastest reaction's rates takes each method's own fastest at each temperature. But on a layer each reaction's way in from the gas was followed too, and gives the top where it's the harder step. A layer's loss counts from the intact layer, with any co-reactant apart. It's that of one of the better-held molecules, so a weaker one may go sooner, and the last ones later. A method that has no value for it is given r²SCAN+rVV10's in the fates. Those and the uptakes are a freshly dosed layer's, before any co-reactant. A star marks what is bound to the surface, and ·H a molecule or ligand that has taken up a hydrogen.", "rates": {"about": "Rates are by transition-state theory, from each named method's energies on r²SCAN+rVV10's structures, with a value for each temperature. The spread is the range of the methods' logarithms. rev-vdW-DF2 and optB88-vdW are close kin, so their agreement shows little. Gases are ideal, with their translation, rigid rotation, symmetry number and spin. Calculated vibrations are r²SCAN+rVV10's harmonic ones, of the whole molecule and of the surface's light atoms that it engages. A small imaginary one counts as real, and any under 50 cm⁻¹ is raised to that. Vibrations from the clean face are r²SCAN+rVV10's harmonic ones for the same sort of state without the inhibitor, so they leave out any entropy that crowding takes. Estimated vibrations come from a rule of ours, which turns a gas's rigid motions into soft vibrations and is fitted to calculated ones, so their prefactors are only typical ones. On 919 calculated states, most of them outside that fit, it misses the free energy's thermal part by 12% on average (about 13-fold in a rate at 280 °C), and by far more with bulky ligands, so it's shifted to match a like calculated state where there is one. Every site is taken to cover 0.2 nm², to match the calculated one, to ignore its neighbours and to trap each molecule that strikes it while it's empty. Desorption follows from that by detailed balance. “At once” marks a constant over kT/h, about 10¹³ s⁻¹, where this theory fails and no spread is given. A reaction's rate is how fast an unreacted site is converted for good, if that were its only reaction. A product can fall back until its by-product leaves, or until a further step uses it up, which is assumed to take a second. Only the time that a site spends unreacted is counted, so a rate can exceed that step's. A layer's group that leaves as a molecule counts as lost only once it's in the gas. An H atom that splits off an arriving molecule on a metal is assumed not to return. The rate includes the wait for a molecule, so it can't exceed the collisions, and methods that all reach that limit may still differ on the barrier. Tunnelling, other conformers and a weakly bound molecule's free gliding are left out, so the spread isn't the whole error. These are single steps on an ideal face, and not rates of growth.", "celsius": [150, 250, 350], "pressures_Pa": {"precursor": 10, "inhibitor": 100, "co-reactant": 100}}, "surfaces": {"Cu(111)": {"is": "bare Cu(111)", "work_function_eV": {"r²SCAN+rVV10": 4.93}}, "SiO₂": {"is": "amorphous SiO₂ with 4.1 OH per nm²", "note": "This is one patch of 1.5 nm² of one glass, whose sites differ from each other and from other patches'. It has strained small rings, and hollows about 5 Å deep.", "slab's_band_edges_from_the_vacuum_eV": {"r²SCAN+rVV10": {"highest_filled": -8.15, "lowest_empty": -1.93}, "HSE06-D3(BJ)": {"highest_filled": -9.09, "lowest_empty": -1.75}}}}, "precursor_on_the_clean_surfaces": {"Cu(111)": {"cell": "0.88 nm², 64 atoms before the gas, 4×4 k-points and 510 eV", "whole_molecule": {"held_by": "4 bonds between its Hf and the face's Cu and 3 bonds between its Cl and the face's Cu", "shortest_distances_Å": {"its Hf to the face's Cu": 2.51, "its Cl to the face's Cu": 2.43}, "its_most_stretched_bond": "Hf–Cl, by 8%", "bader_charge_of_the_bound_molecule_e": -0.3, "binding_energy_eV": {"r²SCAN+rVV10": -1.24, "rev-vdW-DF2": -0.72, "optB88-vdW": -0.78, "spread": "0.52 eV (42%)"}, "vibrations": "calculated", "desorption": {"log10_prefactor_per_second_at_250_C": 16.5, "log10_rate_constant_per_second": {"r²SCAN+rVV10": [3.0, 5.6, 7.4], "rev-vdW-DF2": [9.2, 10.6, 11.6], "optB88-vdW": [8.5, 10.1, 11.1], "spread": [6.2, 5.0, 4.2]}}}, "fastest_reaction_by_r²SCAN+rVV10_at_250_C": {"equation": "HfCl₄ → HfCl₃* + Cl*", "doubts": ["Some of these results are doubtful; see the notes after them."], "sort": "scission of its Hf–Cl bond", "lengths_at_its_top_Å": {"Hf–Cl, parting": 2.95}, "bader_charge_of_the_gas's_atoms_at_its_end_e": -0.21, "reaction_energy_eV": {"r²SCAN+rVV10": -1.19, "rev-vdW-DF2": -0.71, "optB88-vdW": -0.77, "spread": "0.48 eV (40%)"}, "vibrations": "calculated", "log10_prefactor_per_second_at_250_C": 12.8, "notes_on_the_results": {"doubts": ["By r²SCAN+rVV10 at 250 °C its product mostly falls back, so its rate rests on the assumed further step, and would be higher if that is quicker, as when its parts move apart on the metal or one of them desorbs."]}}}, "SiO₂": {"cell": "1.45 nm², 101 atoms before the gas, 1×1 k-points and 540 eV", "whole_molecule": {"held_by": "2 bonds between its Hf and the face's O and 2 hydrogen bonds between its Cl and the face's H", "shortest_distances_Å": {"its Hf to the face's O": 2.32, "its Cl to the face's H": 2.36}, "its_most_stretched_bond": "Hf–Cl, by 6%", "bader_charge_of_the_bound_molecule_e": -0.04, "binding_energy_eV": {"r²SCAN+rVV10": -1.32, "rev-vdW-DF2": -1.03, "optB88-vdW": -1.28, "HSE06-D3(BJ)": -1.36, "ωB97M-V": -1.44, "spread": "0.41 eV (31%)"}, "vibrations": "calculated", "desorption": {"log10_prefactor_per_second_at_250_C": 17.4, "log10_rate_constant_per_second": {"r²SCAN+rVV10": [3.0, 5.7, 7.6], "rev-vdW-DF2": [6.4, 8.5, 9.9], "optB88-vdW": [3.5, 6.2, 8.0], "HSE06-D3(BJ)": [2.5, 5.4, 7.3], "ωB97M-V": [1.6, 4.6, 6.7], "spread": [4.8, 3.9, 3.2]}}}, "fastest_reaction_by_r²SCAN+rVV10_at_250_C": {"equation": "O–H* + HfCl₄ → O–HfCl₃* + HCl", "sort": "exchange of its Cl with the face's O–H", "lengths_at_its_top_Å": {"O–H, parting": 1.39, "H–Cl, forming": 1.43, "Hf–O, forming": 2.1}, "reaction_energy_with_the_by_product_in_the_gas_eV": {"r²SCAN+rVV10": -0.56, "rev-vdW-DF2": -0.43, "optB88-vdW": -0.59, "HSE06-D3(BJ)": -0.66, "ωB97M-V": -0.67, "spread": "0.24 eV (43%)"}, "desorption_barrier_of_the_by_product_eV": {"r²SCAN+rVV10": 0.5, "rev-vdW-DF2": 0.4, "optB88-vdW": 0.49, "HSE06-D3(BJ)": 0.43, "ωB97M-V": 0.49, "spread": "0.10 eV (20%)"}, "vibrations": "calculated", "log10_prefactor_per_second_at_250_C": 12.5}}}, "inhibitor_on_the_clean_surfaces": {"Cu(111)": {"cell": "0.88 nm², 64 atoms before the gas, 4×4 k-points and 570 eV", "whole_molecule": {"held_by": "2 bonds between its C and the face's Cu and 2 bonds between its O and the face's Cu", "shortest_distances_Å": {"its C to the face's Cu": 2.02, "its O to the face's Cu": 2.09}, "its_most_stretched_bond": "C–O, by 10%", "bader_charge_of_the_bound_molecule_e": -1.05, "binding_energy_eV": {"r²SCAN+rVV10": -0.82, "rev-vdW-DF2": -0.12, "optB88-vdW": -0.27, "spread": "0.70 eV (85%)"}, "vibrations": "calculated", "desorption": {"log10_prefactor_per_second_at_250_C": 18.2, "log10_rate_constant_per_second": {"r²SCAN+rVV10": [8.9, 10.7, 11.9], "rev-vdW-DF2": ["at once", "at once", "at once"], "optB88-vdW": ["at once", "at once", "at once"]}}}, "fastest_reaction_by_r²SCAN+rVV10_at_250_C": {"equation": "Hhfac → hfac* + H*, by O–H scission", "doubts": ["Some of these results are doubtful; see the notes after them."], "sort": "scission of its O–H bond", "lengths_at_its_top_Å": {"O–H, parting": 1.29}, "bader_charge_of_the_gas's_atoms_at_its_end_e": -1.14, "vibrations": "calculated", "log10_prefactor_per_second_at_250_C": 14.1, "notes_on_the_results": {"doubts": ["By r²SCAN+rVV10 at 250 °C its H could return within a second, so its rate holds only if that H is carried off."]}}, "other_reactions": [{"equation": "Hhfac → C₅HF₆O₂* + H*, by C–H scission"}]}, "SiO₂": {"cell": "1.45 nm², 101 atoms before the gas, 1×1 k-points and 570 eV", "whole_molecule": {"held_by": "1 hydrogen bond between its O and the face's H", "shortest_distances_Å": {"its O to the face's H": 1.84}, "bader_charge_of_the_bound_molecule_e": 0.0, "binding_energy_eV": {"r²SCAN+rVV10": -0.92, "rev-vdW-DF2": -0.8, "optB88-vdW": -1.08, "HSE06-D3(BJ)": -0.84, "ωB97M-V": -0.91, "spread": "0.28 eV (30%)"}, "vibrations": "calculated", "desorption": {"log10_prefactor_per_second_at_250_C": 18.2, "log10_rate_constant_per_second": {"r²SCAN+rVV10": [8.7, 10.5, 11.8], "rev-vdW-DF2": [10.1, 11.7, 12.7], "optB88-vdW": [6.8, 9.0, 10.5], "HSE06-D3(BJ)": [9.7, 11.3, 12.4], "ωB97M-V": [8.8, 10.6, 11.8], "spread": [3.3, 2.7, 2.2]}}}, "fastest_reaction_by_r²SCAN+rVV10_at_250_C": {"equation": "OH* + Hhfac → hfac* + H₂O", "sort": "condensation of its O–H with the face's O–H group", "lengths_at_its_top_Å": {"O–H, parting": 1.34, "Si–O, parting": 1.76, "H–O, forming": 1.1, "Si–O, forming": 2.14}, "reaction_energy_with_the_by_product_in_the_gas_eV": {"r²SCAN+rVV10": 0.0, "rev-vdW-DF2": 0.1, "optB88-vdW": -0.19, "HSE06-D3(BJ)": 0.01, "ωB97M-V": -0.12, "spread": "0.29 eV"}, "desorption_barrier_of_the_by_product_eV": {"r²SCAN+rVV10": 0.39, "rev-vdW-DF2": 0.31, "optB88-vdW": 0.36, "HSE06-D3(BJ)": 0.31, "ωB97M-V": 0.35, "spread": "0.08 eV (21%)"}, "vibrations": "calculated", "log10_prefactor_per_second_at_250_C": 10.7}, "other_reactions": [{"equation": "Hhfac → hfac* + H*, by O–H scission, opening one of the face's Si–O bonds", "notes_on_the_results": {"doubts": ["At 250 °C its product mostly falls back."]}}]}}, "inhibitor_layers": {"Cu(111)": {"form": "a layer of C₅HO₂F₆ from Hhfac, held by O–Cu bonds (Hhfac → C₅HO₂F₆* + ½ H₂)", "molecules_in_the_cell": 4, "molecules_per_nm2": 2.7, "height_Å": 5.1, "bonds_to_the_face": {"O–Cu": {"for_each_molecule": 2.8, "mean_Å": 2.11}}, "share_of_the_face_hidden_from_above": 0.97, "widest_opening_from_above_Å": 0.8, "widest_opening_with_one_missing_Å": 3.9, "energy_of_adding_the_first_eV": {"r²SCAN+rVV10": -0.8, "rev-vdW-DF2": -0.25, "optB88-vdW": -0.47, "spread": "0.55 eV (69%)"}, "loss_by_H₂O": {"equation": "C₅HF₆O₂* + H₂O → Hhfac + OH*", "doubts": ["Some of these results are doubtful; see the notes after them."], "reaction_energy_with_the_by_product_in_the_gas_eV": {"r²SCAN+rVV10": 0.79, "rev-vdW-DF2": 0.36, "optB88-vdW": 0.8, "spread": "0.44 eV (56%)"}, "vibrations": "calculated", "log10_rate_per_molecule_per_second": {"r²SCAN+rVV10": [-2.0, -0.6, -0.2], "rev-vdW-DF2": [-5.5, -4.3, -3.5], "optB88-vdW": [-5.9, -4.6, -3.7], "spread": [3.9, 4.0, 3.5]}, "notes_on_the_results": {"doubts": ["This is of H₂O's binding. The face has rearranged under the bound molecule, in that 2 of its Cu–O bonds parted. The binding includes that, and no barrier to it was searched for."]}}}, "SiO₂": {"form": "a layer of C₅HO₂F₆ from Hhfac, held by O–Si bonds, in place of some of the face's OH (Hhfac + OH* → C₅HO₂F₆* + H₂O)", "molecules_in_the_cell": 4, "molecules_per_nm2": 2.8, "height_Å": 4.3, "bonds_to_the_face": {"O–Si": {"for_each_molecule": 1.0, "mean_Å": 1.66}}, "hydrogen_bonds": {"the face's O–H to its O": {"for_each_molecule": 0.5, "mean_Å": 1.79}}, "share_of_the_face_hidden_from_above": 0.89, "widest_opening_from_above_Å": 2.5, "widest_opening_with_one_missing_Å": 3.8, "face's_protons_left_in_the_cell": {"O–H": 2}, "energy_of_adding_the_first_eV": {"r²SCAN+rVV10": 0.0, "rev-vdW-DF2": 0.1, "optB88-vdW": -0.19, "HSE06-D3(BJ)": 0.01, "ωB97M-V": -0.12, "spread": "0.29 eV"}, "notes_on_the_results": {"doubts": ["By r²SCAN+rVV10 this form wouldn't be taken up in 100 s at 100 Pa and then stay for a second, between 100 and 300 °C, so the layer may not form.", "At 200 °C, with the inhibitor at 100 Pa and what it gives off at 0.1 Pa, this layer's free energy is about 0.9 eV a cell above that of a layer of 1 molecule, by r²SCAN+rVV10 and a lone molecule's thermal terms. So it would fill only with more of the inhibitor, or less of that gas."]}}}, "precursor_on_a_full_layer": {"Cu(111)": {"cell": "1.48 nm², with 164 atoms in the slab and its layer, 2×2 k-points and a cutoff of 570 eV", "whole_molecule": {"held_by": "no bond or hydrogen bond, going by distances", "shortest_distances_Å": {"its Hf to an inhibitor's F": 3.23}, "height_of_its_Hf_above_the_undisturbed_layer's_highest_heavy_atom_Å": 1.9, "bader_charge_of_the_bound_molecule_e": 0.03, "binding_energy_eV": {"r²SCAN+rVV10": -0.45, "rev-vdW-DF2": -0.31, "optB88-vdW": -0.51, "spread": "0.20 eV (44%)"}, "vibrations": "estimated", "desorption": {"log10_rate_constant_per_second": {"r²SCAN+rVV10": [12.5, "at once", "at once"], "rev-vdW-DF2": ["at once", "at once", "at once"], "optB88-vdW": [11.7, 12.6, "at once"]}}}}, "SiO₂": "It wasn't calculated, since this layer isn't shown to stay at any of these temperatures, by any of the methods."}, "precursor_on_a_layer_with_one_molecule_missing": {"Cu(111)": {"cell": "1.48 nm², with 150 atoms in the slab and its layer, 2×2 k-points and a cutoff of 570 eV", "not_searched": ["No further reaction was searched, since in the learned potential the precursor reacts freely with the face itself."], "whole_molecule": {"held_by": "bonding of its Hf to the face's Cu and bonding of its Cl to the face's Cu", "shortest_distances_Å": {"its Cl to the face's Cu": 2.37, "its Hf to the face's Cu": 2.78}, "height_of_its_Hf_above_the_undisturbed_layer's_highest_heavy_atom_Å": -2.5, "bader_charge_of_the_bound_molecule_e": -0.16, "binding_energy_eV": {"r²SCAN+rVV10": -1.24, "rev-vdW-DF2": -0.66, "optB88-vdW": -0.85, "spread": "0.58 eV (47%)"}, "vibrations": "estimated", "desorption": {"log10_prefactor_per_second_at_250_C": 16.8, "log10_rate_constant_per_second": {"r²SCAN+rVV10": [2.8, 5.5, 7.3], "rev-vdW-DF2": [9.7, 11.1, 12.0], "optB88-vdW": [7.4, 9.2, 10.4], "spread": [6.9, 5.6, 4.7]}}}, "fastest_reaction_by_r²SCAN+rVV10_at_250_C": {"equation": "HfCl₄ → HfCl₃* + Cl*", "doubts": ["Some of these results are doubtful; see the notes after them."], "sort": "scission of its Hf–Cl bond", "lengths_at_its_top_Å": {"Hf–Cl, parting": 3.2}, "reaction_energy_eV": {"r²SCAN+rVV10": -1.15, "rev-vdW-DF2": -0.52, "optB88-vdW": -0.7, "spread": "0.63 eV (55%)"}, "vibrations": "from the clean face and estimated", "log10_prefactor_per_second_at_250_C": 13.1, "notes_on_the_results": {"doubts": ["By r²SCAN+rVV10 at 250 °C its product mostly falls back, so its rate rests on the assumed further step, and would be higher if that is quicker, as when its parts move apart on the metal or one of them desorbs.", "The search moved inhibitors by up to 1.7 Å across the face, and the energies include that. No barrier to those moves was calculated, so the layer may block more than this shows."]}}}, "SiO₂": "It wasn't calculated, since this layer isn't shown to stay at any of these temperatures, by any of the methods."}, "comparison": {"about": "These are calculated steps on ideal slabs, and no forecast of whether or where a film grows, even where the methods agree. A rule that we built on such steps called 22 of 50 published cases of selective deposition rightly (44%), where always saying “no selectivity” gets 25. What follows comes from the same states as the rates above. The precursor's uptake is how often an empty site gains it for at least a second. Where the bound molecule stays that long, every collision is assumed to count, less any that a calculated saddle before that state turns back. Otherwise it's the collisions times the chance of its likeliest reaction that leaves its central atom there. It has a range where a product can fall back or carry that atom off, or where the whole molecule, if it ignored its neighbours, would fill most sites but leaves within a second, as the further step that uses that state up takes a second or no time. Where r²SCAN+rVV10 has a by-product leave within that second, its calculated exit is the further step, and gives no range. By our own criterion the inhibitor stays where a lone molecule takes the layer's form within 100 s at 100 Pa, and then can't return to the gas within a second. A form that loses an H to a metal, or an acidic one to a bare metallic nitride's N or a metal's adsorbed O (whose hop to the metal is assumed), stays instead unless it's over 0.2 eV uphill in free energy, with that H adsorbed or gone as H₂ at 0.1 Pa, and always where we lack the H's energy. The layer is then taken to be complete, unless heat removes one of its molecules, or takes one over the top of a scission on a metal (other than a β hydrogen's), within a second, which may only thin it, and the precursor then has no rate. Nor has it where a form that wouldn't last crosses such a top, or loses one of two fragments other than H, sooner than it returns to the gas. Otherwise, where no form stays the surface is taken to be clean, though a few molecules may still break there, and where only another form does, whose layer wasn't calculated, the precursor has no rate. A layer is full by our own cut-off on what a further molecule gains, and a missing molecule's site is as it was before the inhibitor came. Further bonds, cross-links and reactions of a molecule's leftover ligands are left out, and only a few sorts of loss were searched. A form that has given off a by-product is assumed not to return, though on a hydroxylated oxide it might, by taking a neighbouring OH's proton.", "the_inhibitor's_fate": {"Cu(111)": {"note": "These leave out its decomposition, which has no calculated rate.", "r²SCAN+rVV10": ["stays unless it decomposes", "stays unless it decomposes", "stays unless it decomposes"], "rev-vdW-DF2": ["reacts too slowly to stay", "doesn't stay", "doesn't stay"], "optB88-vdW": ["stays unless it decomposes", "stays unless it decomposes", "stays unless it decomposes"]}, "SiO₂": {"r²SCAN+rVV10": ["reacts too slowly to stay", "reacts too slowly to stay", "reacts too slowly to stay"], "rev-vdW-DF2": ["reacts too slowly to stay", "reacts too slowly to stay", "reacts too slowly to stay"], "optB88-vdW": ["reacts too slowly to stay", "reacts too slowly to stay", "reacts too slowly to stay"], "HSE06-D3(BJ)": ["reacts too slowly to stay", "reacts too slowly to stay", "reacts too slowly to stay"], "ωB97M-V": ["reacts too slowly to stay", "reacts too slowly to stay", "reacts too slowly to stay"]}}, "log10_of_the_precursor's_uptake_on_Cu(111)_over_that_on_SiO₂": {"without the inhibitor": {"r²SCAN+rVV10": ["-3.0 to 0.0", "-5.5 to 0.0", "-7.1 to 0.0"], "rev-vdW-DF2": ["-8.7 to 0.1", "-9.8 to 0.4", "-10.1 to 0.9"], "optB88-vdW": ["-8.1 to 0.0", "-9.6 to 0.0", "-10.5 to 0.0"], "spread": [5.7, 4.3, 3.4]}}, "at_250_C": {"the inhibitor": "By r²SCAN+rVV10, on Cu(111) the inhibitor stays unless it decomposes, and on SiO₂ it reacts too slowly to stay. On Cu(111) the layer's form lasts only if the H that it loses is carried off. On Cu(111) H₂O removes a better-held molecule of the layer in about 10^1 s (C₅HF₆O₂* + H₂O → Hhfac + OH*, +0.8 eV). What that leaves can differ from the calculated gap. On Cu(111) no rate is given for the layer's loss by heat. On SiO₂ the inhibitor would react in about 10^4.7 s, so a longer dose or a slightly lower barrier would leave some of it. By rev-vdW-DF2, on Cu(111) it doesn't stay.", "without the inhibitor": "By r²SCAN+rVV10, on Cu(111) the precursor is taken up by reacting (HfCl₄ → HfCl₃* + Cl*), at about 10^-1 s⁻¹, or at about 10^4 s⁻¹ if that product, which can fall back, is used up at once. On SiO₂ the precursor is taken up by reacting (O–H* + HfCl₄ → O–HfCl₃* + HCl), at about 10^4 s⁻¹. Its calculated uptake is left undecided between the two by all 3 methods."}}, "run_times": {"about": "Measured hours of all the calculations that this pair draws on, most of which other records share. A card is a GPU.", "programs": ["dft", "dft", "PET-MAD-S 1.6.0", "dft-python", "simple-dftd3 1.7"], "r²SCAN+rVV10": {"core_hours": 1257.21}, "rev-vdW-DF2": {"core_hours": 201.5}, "optB88-vdW": {"core_hours": 200.99}, "HSE06-D3(BJ)": {"core_hours": 0.17, "card_hours": 0.11}, "ωB97M-V": {"core_hours": 0.41, "card_hours": 0.26}, "searches, and other runs": {"core_hours": 640.44, "card_hours": 0.25}}}